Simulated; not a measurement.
{"formula": "CrAs", "space_group": "P6_3/mmc", "property": "relaxed structure and ground state", "method": {"name": "SCAN", "program": "VASP 6.6.1", "in_general": "The crystal is relaxed with density functional theory in VASP, a plane-wave PAW code, using SCAN, a meta-GGA functional, with spin. DFT starts from a learned potential's guess (PET-MAD or PET-OMat) where that lies near the starting structure, and from the starting structure too where the guess goes far. A few collinear magnetic orders are tried wherever a moment survives, and the relaxation keeps the starting symmetry unless such an order lowers it. All this is at 0 K, for perfectly ordered crystals, without zero-point energy, spin–orbit coupling, a Hubbard U or long-range dispersion forces. VASP gives the energies, forces and stresses, and our own optimiser moves the atoms and the cell, with the stress corrected for the finite cutoff."}, "structure": {"cell": {"a": 3.744, "c": 5.43}, "sites": [["Cr", "2a", 0, 0, 0], ["As", "2c", "1/3", "2/3", 0.25]], "relaxed_in": "SCAN", "starting_structure": "a measured one from the Crystallography Open Database", "before_relaxation": {"space_group": "Pnma", "cell": {"a": 5.741, "b": 3.486, "c": 6.222}, "sites": [["Cr", "4c", 0.01, 0.25, 0.19], ["As", "4c", 0.2, 0.25, 0.58]]}}, "values": {"volume_Å3_per_atom": 16.48, "density_g_per_cm3": 6.4, "formation_energy_eV_per_atom": -0.376, "band_gap_eV": 0.0, "magnetic_order": "antiferromagnetic", "net_spin_moment_μB_per_formula_unit": 0.0, "largest_atomic_spin_moment_μB": 2.75}, "measured": ["The calculation began from the structure of COD 9008929 (Wyckoff, Crystal Structures, volume 1, 1963)."], "notes_on_the_results": {"notes": ["Relaxed CrAs: space group P6_3/mmc, 4 atoms in the primitive cell, 16.48 Å³ per atom, 6.40 g/cm³", "The crystal began in space group Pnma with 8 atoms in the primitive cell, and ended within 0.03 Å of this higher symmetry.", "Neighbours: Cr has 6 As at 2.55 Å and 2 Cr at 2.71 Å [CrAs₆ octahedron, angles 86 to 94°]. As has 6 Cr at 2.55 Å.", "Formation energy: −0.376 eV per atom, from antiferromagnetic bcc Cr (space group Im-3m) and grey As (space group R-3m).", "Magnetism: antiferromagnetic, with no net moment. Spins are opposed in all of the Cr–Cr pairs at 2.71 Å and in none at 3.74 Å. The spins form alternating (001) layers, 2.7 Å apart. The moments within atomic spheres, whose radii are about 0.4 of each atom's shortest bond and so grow with it, are Cr ±2.75 μB.", "This is the lowest state found from 27 collinear starts. On one structure close to the final one, rougher runs with fewer k-points give the states these energies in meV per Cr, by the share of Cr–Cr pairs that are opposed: this order (all at 2.71 Å, none at 3.74 Å and none at 6.48 Å), −156; all at 2.71 Å, 2/3 at 3.74 Å and 2/3 at 6.48 Å, −84; half at 2.71 Å, 2/3 at 3.74 Å and 2/3 at 6.48 Å, −18.5; parallel, 0. With each relaxed and with the full k-points, this state lies 65 meV per Cr below parallel spins. The list leaves out further states, from +88 up.", "Band gap (SCAN): none, so it is a metal. Its electrons could fill whole bands, but these overlap the next by at least 0.72 eV. The density of states at the Fermi level, averaged over about 0.1 eV, is 0.20 per eV per atom."]}, "run_times": {"this_calculation": ["VASP, SCAN single point, 19 runs (8 atoms, spin-polarised, light settings): from 4.6 min (54 k-points) to 14 min (210 k-points) on 4 vCPUs (AMD EPYC), summing to 3.5 h.", "VASP, SCAN single point, 23 runs (spin-polarised): from 3.7 min (8 atoms, 168 k-points, light settings) to 53 min (16 atoms, 105 k-points, light settings) on 16 vCPUs, summing to 5.7 h.", "The learned potential PET-OMat, finite-difference Hessian to precondition DFT's relaxation, 16 runs: from 7 s (8 atoms) to 14 s (16 atoms) on 4 vCPUs, summing to 2.7 min.", "VASP, SCAN relaxation, 9 runs (8 atoms, spin-polarised): from 14 min (160 k-points, 4 steps) to 85 min (168 k-points, 10 steps) on 16 vCPUs, summing to 6.0 h.", "VASP, SCAN relaxation, 7 runs (16 atoms, spin-polarised): from 26 min (80 k-points, 4 steps) to 96 min (72 k-points, 8 steps) on 32 vCPUs (AMD EPYC), summing to 6.2 h.", "VASP, SCAN single point with band energies (4 atoms, 1,764 k-points, bands at 500 k-points, spin-polarised): 8.8 min on 32 vCPUs (AMD EPYC).", "Together these used 405 vCPU-hours."]}}